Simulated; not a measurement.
{"formula": "Ir5Al6", "space_group": "Immm", "property": "plasma frequency and Fermi velocity", "method": {"name": "r²SCAN", "program": "The DFT code and BoltzTraP2 26.3.1", "known_error": "In our tests on 28 metals, its plasma frequencies missed the measured ones by 13% in the median and were mostly too high, most of all in the magnets Fe and FeSn, at 1.7 and 2.6 times the measured."}, "notes": ["BoltzTraP2 interpolated the bands from 578 irreducible k-points. The sums over the Fermi surface are at 300 K, without spin–orbit coupling. The plasma frequency is Drude's, unscreened. All electrons are taken to have one mean free path λ, which isn't calculated. Correlations that make electrons heavier are left out."], "structure": {"cell": {"a": 4.232, "b": 5.846, "c": 12.687}, "sites": [["Ir", "2a", 0, 0, 0], ["Ir", "4i", 0, 0, 0.3295], ["Ir", "4j", 0.5, 0, 0.162], ["Al", "4h", 0, 0.2313, 0.5], ["Al", "8l", 0, 0.2595, 0.1624]], "relaxed_in": "r²SCAN", "starting_structure": "a calculated one from the Alexandria database"}, "values": {"plasma_frequency_eV": 4.37, "rms_fermi_velocity_1e5_m_per_s": 6.72, "resistivity_times_mean_free_path_1e-16_ohm_m2": 19.2, "lowest_plasma_frequency_eV": 3.07, "highest_plasma_frequency_eV": 5.71, "resistivity_times_mean_free_path_along_best_axis_1e-16_ohm_m2": 11.4, "resistivity_times_mean_free_path_along_worst_axis_1e-16_ohm_m2": 30.3}, "ground_state": {"method": "r²SCAN", "program": "dft", "energy_above_hull_meV_per_atom": 8, "magnetic_order": "none"}, "notes_on_the_results": {"notes": ["The plasma frequency is 5.71 eV along a, 3.90 along c and 3.07 along b, with a root mean square of 4.37.", "The resistivity times λ is 11.4 × 10⁻¹⁶ Ω m² along a, 27.9 along c and 30.3 along b, with a harmonic mean of 19.2."]}, "run_times": {"this_property": ["r²SCAN single point with band energies, 5 runs (11 atoms, 320 k-points): from 7 s (bands at 93 k-points) to 15 s (bands at 578 k-points) on 16 vCPUs (AMD EPYC), summing to 56 s.", "BoltzTraP2, band interpolation and Boltzmann transport, 3 runs (11 atoms, 4 bands): from 7 s (578 irreducible k-points) to 9 s (221 irreducible k-points) on 4 vCPUs (AMD EPYC), summing to 24 s.", "Together these used 17 vCPU-minutes."]}}